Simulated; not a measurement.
{"formula": "LiSr2Ge3", "space_group": "Fmmm", "property": "relaxed structure and formation energy", "method": {"name": "r²SCAN", "program": "dft", "known_error": "On alloys and other crystals with few anions or none in our tests, it missed measured formation enthalpies by 0.05 eV per atom and volumes by 1.5% on average. Its competing phases and elements may have used one too. Put on one zero, their energies agreed within 0.13 meV per atom in nine of ten, but about one magnetic run in fifty ended in another state."}, "notes": ["A learned potential took the relaxation's first steps, and DFT finished it. No distortion of lower symmetry was looked for, except any that an order of spins or orbitals brings, so the crystal may be unstable against one.", "The hull is built from a list of measured and predicted phases of these elements, in the same method. Most of those were relaxed by a learned potential and then loosely by DFT, which in a few left the potential's cell as it was.", "The states at the Fermi level are averaged over about 0.1 eV.", "A label such as Sr1 counts that element's sites, in the structure's order."], "values": {"formation_energy_eV_per_atom": -0.647, "energy_above_hull_meV_per_atom": 0, "cohesive_energy_eV_per_atom": 3.45, "band_gap_eV": 0.0, "states_at_fermi_level_per_eV_per_atom": 0.18, "unenhanced_sommerfeld_coefficient_mJ_per_K2_per_mol_of_atoms": 0.42, "density_g_per_cm3": 4.43, "volume_Å3_per_atom": 24.97, "magnetic_order": "none", "dimensions_of_bonding": 3, "is_polar": false, "nearest_neighbours_Å": {"Ge–Ge": 2.48, "Li–Ge": 2.5, "Sr–Ge": 3.33}, "neighbours": {"Li": "3 Ge (2 at 2.50 and 1 at 2.52 Å) and 6 Sr (4 at 3.41 and 2 at 3.44 Å)", "Sr1": "8 Ge (4 at 3.40 and 4 at 3.41 Å) and 4 Li at 3.41 Å", "Sr2": "10 Ge (2 at 3.33, 4 at 3.35 and 4 at 3.45 Å) and 2 Li at 3.44 Å", "Ge1": "2 Ge at 2.51 Å, 1 Li at 2.52 Å and 6 Sr (2 at 3.33 and 4 at 3.41 Å)", "Ge2": "2 Ge at 2.48 and 2.51 Å, 1 Li at 2.50 Å and 6 Sr (2 at 3.35, 2 at 3.40 and 2 at 3.45 Å)"}, "lowest_mixture_of_other_formulas": [{"formula": "LiSrGe2", "space_group": "Pnma", "share_of_atoms": 0.667, "formation_energy_eV_per_atom": -0.608, "structure_is_from": "the Materials Project"}, {"formula": "SrGe", "space_group": "Cmcm", "share_of_atoms": 0.333, "formation_energy_eV_per_atom": -0.721, "structure_is_from": "the Materials Project"}], "energy_above_that_mixture_meV_per_atom": -2}, "structure": {"cell": {"a": 8.697, "b": 9.205, "c": 14.97}, "sites": [["Li", "8i", 0, 0, 0.1659], ["Sr", "8f", 0.25, 0.25, 0.25], ["Sr", "8h", 0, 0.2588, 0], ["Ge", "8i", 0, 0, 0.3341], ["Ge", "16n", 0.2497, 0, 0.0827]], "relaxed_in": "r²SCAN", "before_relaxation": {"source": "a calculated one from the Materials Project", "space_group": "Fmmm", "cell": {"a": 8.696, "b": 9.197, "c": 14.97}, "sites": [["Li", "8i", 0, 0, 0.1662], ["Sr", "8f", 0.25, 0.25, 0.25], ["Sr", "8h", 0, 0.2581, 0], ["Ge", "8i", 0, 0, 0.3341], ["Ge", "16n", 0.2496, 0, 0.0827]]}}, "notes_on_the_results": {"notes": ["The formation energy is relative to bcc Li, fcc Sr (ferromagnetic in r²SCAN, unlike the real metal; the moments lower it by about 8 meV per atom) and diamond Ge.", "Another structure of this formula, one from the Materials Project in space group Fddd, lies 1 meV per atom above the crystal, which counts as a tie, and has nearly the same volume.", "The relaxed crystal is itself among the listed phases, one from the Materials Project, and the Materials Project or the COD lists a sample in its space group.", "No moments survive from a start with parallel spins.", "It has no gap, as the valence and conduction bands overlap, by at least 0.46 eV."]}, "run_times": {"relaxation_and_ground_state": ["r²SCAN single point, 4 runs (12 atoms): from 13 s (128 k-points, light settings) to 28 s (288 k-points) on 4 vCPUs (AMD EPYC), summing to 75 s.", "r²SCAN relaxation (12 atoms, 147 k-points, 4 steps): 10 s on 16 vCPUs (AMD EPYC).", "r²SCAN single point with band energies, 2 runs (12 atoms, 189 k-points): 16 s (bands at 137 k-points) and 46 s (bands at 450 k-points) on 16 vCPUs (AMD EPYC).", "r²SCAN single point with band energies, 2 runs (12 atoms, 189 k-points): 23 s (bands at 16 k-points) and 23 s (bands at 17 k-points) on 4 vCPUs (AMD EPYC).", "Together these used 27 vCPU-minutes."]}}